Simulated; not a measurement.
{"formula": "LaPdAu3", "space_group": "P2_1/m", "property": "optical response and colour of a metal", "method": {"name": "r²SCAN", "program": "dft", "known_error": "In our tests on 21 metals, its reflectance near 633 nm missed the measured one by 4 percentage points in the median, but by 19 to 28 in copper, TiN and AuAl₂, and in an earlier test by 38 in VN."}, "notes": ["The spectrum is that of independent particles, without local fields or spin–orbit coupling. The free electrons' damping isn't calculated, but taken as 0.1 eV. The transitions between bands are smeared by 0.1 eV, and their lifetimes, which would smooth peaks and dips, are left out.", "A reflectance is a flat surface's at normal incidence, and the colour is that of its mirror reflection in daylight. They and ε are means over polarisations. The film is free-standing and has that mean ε, and the sunlight is AM1.5G. The sphere is far smaller than the wavelength, and a value for a range is a mean over photon energy.", "r²SCAN puts the filled d bands of Au too high, so any transitions from them begin too low, in a true metal by some tenths of an eV. r²SCAN misplaces the f levels of La, so the transitions from or to them are unreliable.", "The lowest plasmon is taken as the first energy at which ε₁ rises through zero with an ε₂ under 2, or under 5 if that zero is sharp. The strongest peak of energy loss can lie far higher. Over 8 eV ε₁ often grazes zero, so the plasmon can be many eV wide, and another zero could have counted. Its energy hasn't been tested against measurement."], "structure": {"cell": {"a": 5.466, "b": 5.558, "c": 7.253, "beta": 109.44}, "sites": [["La", "2e", 0.2385, 0.25, 0.1673], ["Pd", "2e", 0.6316, 0.25, 0.9589], ["Au", "2e", 0.6755, 0.25, 0.6013], ["Au", "4f", 0.1944, 0.0062, 0.6937]], "relaxed_in": "r²SCAN", "starting_structure": "a calculated one from the Alexandria database"}, "values": {"unscreened_plasma_energy_of_free_electrons_eV": 3.38, "least_unscreened_plasma_energy_over_polarisations_eV": 3.18, "polarisation_of_plasmon_and_onset": "none, as they are those of the mean ε", "lowest_plasmon_eV": 10.31, "interband_onset_eV": null, "reflectance_percent": {"450 nm": 48, "550 nm": 47, "633 nm": 49, "650 nm": 50}, "permittivity_at_633_nm": {"ε1": 0.53, "ε2": 14}, "interband_ε2": {"0.5 eV": 70, "0.75 eV": 55, "1 eV": 38, "1.25 eV": 26, "1.5 eV": 18, "2 eV": 14, "3 eV": 12, "5 eV": 8.2}, "colour_CIELAB": {"L*": 74, "a*": 1, "b*": 0, "C*": 1}, "sunlight_absorbed_by_an_opaque_piece_percent": 43, "daylight_through_a_10_nm_film_percent": 31, "width_of_hyperbolic_range_eV": 0.0, "absorption_of_a_small_sphere_in_water_um2_per_um3": {"400 to 700 nm": 18, "700 to 1350 nm": 6.5}, "mean_interband_ε2_from_800_to_2500_nm": 40}, "ground_state": {"method": "r²SCAN", "program": "dft", "energy_above_hull_meV_per_atom": 99, "magnetic_order": "none"}, "notes_on_the_results": {"notes": ["The free electrons' plasma energy is 3.38 eV (3.5 along b, 3.4 at 8° from a and 3.2 nearly perpendicular to the ab plane). The mean ε₁ first rises through zero at 1.88 eV, but with an ε₂ of 14 that is too damped to count as a plasmon. The lowest zero that is sharp, or has little loss, is the plasmon at 10.31 eV.", "The mean ε₂ of the transitions between bands is already over 1 at 0.3 eV, the lowest energy that is looked at, so no onset is given. A clear window, in which it stays under 1 just above the plasmon, is looked for only where the plasmon lies under 5 eV.", "At 633 nm, by axis, ε is −5.5 + 11i nearly perpendicular to the ab plane, 3.2 + 20i along b and 3.9 + 11i at 6° from a. Depending on the polarisation, the reflectance runs from 40 to 57%, a contrast of 17 points.", "The absorption of a small sphere of it in water has no strong, clear peak between 0.5 and 5 eV, but rises to 59 μm² per μm³ by 5 eV. The sphere's plasmon needs ε₁ near −3.5 and a small ε₂.", "From 1.54 eV to 5.04 eV, ε₁ is negative for one polarisation and positive for another, and that is the widest of several such stretches. But to count as hyperbolic it has to be larger in size than ε₂ in both, and no such range is 0.05 eV wide. Within that stretch it comes nearest at 2.04 eV, where ε is −4.4 + 11i nearly perpendicular to the ab plane and 4.7 + 11i at 8° from a."]}, "run_times": {"this_property": ["r²SCAN single point with independent-particle optics (10 atoms, 280 k-points, 140-point k-mesh for the optics, 182 bands, k·p interpolation between the k-points): 7.2 min on 4 vCPUs (Intel Xeon)."]}}